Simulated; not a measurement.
{"formula": "Sr2Cu4AsP3", "space_group": "P-4m2", "property": "Bader charges", "method": {"name": "r²SCAN, with Bader's analysis of the density", "program": "our DFT code", "known_error": "In our tests on over 100 crystals, our DFT code's and VASP's mean charges of an element differed by 0.01 e in the median, and by about 0.3 e at most, in perchlorates, where our DFT code's match a calculation with all the electrons."}, "notes": ["Sites are numbered by element in the order of the structure's list, and are given only where an element's atoms differ by 0.05 e or more.", "A Bader charge is not an oxidation state: in a salt it's usually smaller, and in an alloy it also counts how the atoms share the space.", "Our own script averages the atoms' charges, and gives any maximum of the density on a bond between two like atoms of a non-metal or metalloid to those atoms.", "Electrons between the atoms, as in an electride, count as an atom's unless the density has a maximum there."], "structure": {"cell": {"a": 4.192, "c": 9.796}, "sites": [["Sr", "2g", 0, 0.5, 0.2443], ["Cu", "1a", 0, 0, 0], ["Cu", "1b", 0.5, 0.5, 0], ["Cu", "2g", 0, 0.5, 0.6294], ["As", "1c", 0.5, 0.5, 0.5], ["P", "1d", 0, 0, 0.5], ["P", "2g", 0, 0.5, 0.8705]], "relaxed_in": "r²SCAN", "starting_structure": "a calculated one from the Alexandria database"}, "values": {"mean_charges_e": {"Sr": 1.41, "Cu": 0.13, "As": -0.48, "P": -0.96}, "charges_of_unlike_sites_e": {"Cu1": 0.19, "Cu2": 0.19, "Cu3": 0.08, "P1": -0.69, "P2": -1.09}, "mean_basin_volumes_Å3": {"Sr": 17.1, "Cu": 13.5, "As": 20.3, "P": 21.3}}, "ground_state": {"method": "r²SCAN", "program": "our DFT code", "energy_above_hull_meV_per_atom": 32, "magnetic_order": "none"}, "run_times": {"this_property": ["Our DFT code, r²SCAN single point with Bader charges (10 atoms, 576 k-points): 41 s on 4 vCPUs (AMD EPYC)."]}}